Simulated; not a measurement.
{"formula": "Ag2MgGeS4", "space_group": "Pmn2_1", "property": "Raman spectrum", "method": {"name": "harmonic modes at Γ, from force constants, Born charges and Raman tensors by perturbation theory in r²SCAN, with Placzek's formula for a powder's areas at 532 nm and 300 K, off resonance", "program": "The DFT code, with our own scripts for the modes, their symmetries and their areas", "known_error": "In our tests on 40 insulators, half of 110 measured Raman lines were met within 1.4%, and nine in ten within 7%; the line of largest area was the one that is measured strongest in 8 of 10 crystals (whose spectra we took from memory), and no efficiency was set against a measured one."}, "notes": ["Strongest means of largest area. Widths aren't calculated, and a narrow line may stand taller.", "Only a few kinds of bond are examined in naming a mode's motion, so it may also stretch others.", "The remaining notes are on the crystal's structure and ground state.", "r²SCAN puts Cu's and Ag's filled d levels too high, so such a compound's gap is typically 0.6 to 1.1 eV too narrow, and can close."], "caution": "Some of these results are doubtful; see the notes after them.", "structure": {"cell": {"a": 7.688, "b": 7.071, "c": 6.581}, "sites": [["Ag", "4b", 0.2413, 0.174, 0], ["Mg", "2a", 0, 0.3541, 0.4787], ["Ge", "2a", 0, 0.6713, 0.9849], ["S", "2a", 0, 0.3826, 0.8527], ["S", "2a", 0, 0.6659, 0.3224], ["S", "4b", 0.2366, 0.8291, 0.8824]], "relaxed_in": "r²SCAN", "starting_structure": "a calculated one from the Alexandria database"}, "values": {"lines_allowed_by_symmetry": 45, "strongest_line_cm-1": 360, "strongest_line_percent_of_area": 31, "strongest_line_efficiency_1e-9_per_cm_per_sr": 1600, "total_efficiency_1e-9_per_cm_per_sr": 5000, "lines": [{"frequency_cm-1": 32, "symmetry": "A2", "area_percent_of_strongest": null, "kinetic_energy_and_motion": "Ag 88%"}, {"frequency_cm-1": 41, "symmetry": "A1", "area_percent_of_strongest": null, "kinetic_energy_and_motion": "Ag 77%"}, {"frequency_cm-1": 48, "symmetry": "A2", "area_percent_of_strongest": null, "kinetic_energy_and_motion": "Ag 92%"}, {"frequency_cm-1": 49, "symmetry": "B1", "area_percent_of_strongest": null, "kinetic_energy_and_motion": "Ag 52%, S 22%, Ge 15%"}, {"frequency_cm-1": 51, "symmetry": "B2", "area_percent_of_strongest": "<1", "kinetic_energy_and_motion": "Ag 86%"}, {"frequency_cm-1": 52, "symmetry": "A1", "area_percent_of_strongest": 2, "kinetic_energy_and_motion": "Ag 89%"}, {"frequency_cm-1": 55, "symmetry": "B1", "area_percent_of_strongest": "<1", "kinetic_energy_and_motion": "Ag 83%"}, {"frequency_cm-1": 62, "symmetry": "A2", "area_percent_of_strongest": "<1", "kinetic_energy_and_motion": "Ag 49%, S 26%"}, {"frequency_cm-1": 62, "symmetry": "B2", "area_percent_of_strongest": "<1", "kinetic_energy_and_motion": "Ag 78%"}, {"frequency_cm-1": 69, "symmetry": "B1", "area_percent_of_strongest": "<1", "kinetic_energy_and_motion": "Ag 88%"}, {"frequency_cm-1": 73, "symmetry": "A2", "area_percent_of_strongest": 1, "kinetic_energy_and_motion": "Ag 42%, Ge 28%, S 22%"}, {"frequency_cm-1": 98, "symmetry": "A1", "area_percent_of_strongest": 7, "kinetic_energy_and_motion": "Ag 35%, Ge 26%, S 24%"}, {"frequency_cm-1": 110, "symmetry": "B2", "area_percent_of_strongest": 3, "kinetic_energy_and_motion": "Ag 42%, S 29%, Ge 18%"}, {"frequency_cm-1": 112, "symmetry": "B2", "area_percent_of_strongest": "<1", "kinetic_energy_and_motion": "Ge 34%, S 31%, Ag 19%"}, {"frequency_cm-1": 114, "symmetry": "A1", "area_percent_of_strongest": 5, "kinetic_energy_and_motion": "Ge 37%, S 35%, Mg 22%"}, {"frequency_cm-1": 158, "symmetry": "A1", "area_percent_of_strongest": 7, "kinetic_energy_and_motion": "S 39%, Ag 30%, Ge 17%"}, {"frequency_cm-1": 163, "symmetry": "B2", "area_percent_of_strongest": "<1", "kinetic_energy_and_motion": "S 36%, Ge 29%, Mg 26%"}, {"frequency_cm-1": 170, "symmetry": "B1", "area_percent_of_strongest": 3, "kinetic_energy_and_motion": "S 71%"}, {"frequency_cm-1": 172, "symmetry": "A2", "area_percent_of_strongest": 5, "kinetic_energy_and_motion": "S 75%"}, {"frequency_cm-1": 178, "symmetry": "A2", "area_percent_of_strongest": 12, "kinetic_energy_and_motion": "S 70%"}, {"frequency_cm-1": 188, "symmetry": "A1", "area_percent_of_strongest": 9, "kinetic_energy_and_motion": "S 40%, Mg 33%, Ge 21%"}, {"frequency_cm-1": 194, "symmetry": "B2", "area_percent_of_strongest": 2, "kinetic_energy_and_motion": "S 43%, Mg 27%, Ge 18%"}, {"frequency_cm-1": 209, "symmetry": "B1", "area_percent_of_strongest": 8, "kinetic_energy_and_motion": "S 61%, Ge 24%"}, {"frequency_cm-1": 224, "symmetry": "B1", "area_percent_of_strongest": "<1", "kinetic_energy_and_motion": "S 100%"}, {"frequency_cm-1": 229, "symmetry": "A1", "area_percent_of_strongest": 23, "kinetic_energy_and_motion": "S 86%"}, {"frequency_cm-1": 236, "symmetry": "A2", "area_percent_of_strongest": 7, "kinetic_energy_and_motion": "S 91%"}, {"frequency_cm-1": 241, "symmetry": "B2", "area_percent_of_strongest": "<1", "kinetic_energy_and_motion": "S 89%"}, {"frequency_cm-1": 255, "symmetry": "A2", "area_percent_of_strongest": 7, "kinetic_energy_and_motion": "S 84%"}, {"frequency_cm-1": 260, "symmetry": "B1", "area_percent_of_strongest": 13, "kinetic_energy_and_motion": "S 89%"}, {"frequency_cm-1": 262, "symmetry": "B2", "area_percent_of_strongest": 1, "kinetic_energy_and_motion": "S 92%"}, {"frequency_cm-1": 264, "symmetry": "A1", "area_percent_of_strongest": 43, "kinetic_energy_and_motion": "S 92%"}, {"frequency_cm-1": 299, "symmetry": "B1", "area_percent_of_strongest": "<1", "kinetic_energy_and_motion": "Mg 58%, S 41%"}, {"frequency_cm-1": 302, "symmetry": "A2", "area_percent_of_strongest": 1, "kinetic_energy_and_motion": "Mg 56%, S 44%"}, {"frequency_cm-1": 315, "symmetry": "B2", "area_percent_of_strongest": "<1", "kinetic_energy_and_motion": "S 60%, Mg 38%"}, {"frequency_cm-1": 324, "symmetry": "A1", "area_percent_of_strongest": 2, "kinetic_energy_and_motion": "S 52%, Mg 41%"}, {"frequency_cm-1": 339, "symmetry": "A1", "area_percent_of_strongest": 25, "kinetic_energy_and_motion": "S 50%, Mg 45%"}, {"frequency_cm-1": 339, "symmetry": "B2", "area_percent_of_strongest": "<1", "kinetic_energy_and_motion": "S 57%, Mg 40%"}, {"frequency_cm-1": 360, "symmetry": "A1", "area_percent_of_strongest": 100, "kinetic_energy_and_motion": "S 86%; stretches Ge–S"}, {"frequency_cm-1": 361, "symmetry": "B1", "area_percent_of_strongest": 12, "kinetic_energy_and_motion": "S 70%, Ge 30%; stretches Ge–S"}, {"frequency_cm-1": 370, "symmetry": "A2", "area_percent_of_strongest": 3, "kinetic_energy_and_motion": "S 68%, Ge 31%; stretches Ge–S"}, {"frequency_cm-1": 372, "symmetry": "B2", "area_percent_of_strongest": "<1", "kinetic_energy_and_motion": "S 75%, Mg 16%; stretches Ge–S"}, {"frequency_cm-1": 375, "symmetry": "A1", "area_percent_of_strongest": 7, "kinetic_energy_and_motion": "S 73%, Ge 26%; stretches Ge–S"}, {"frequency_cm-1": 385, "symmetry": "B2", "area_percent_of_strongest": 1, "kinetic_energy_and_motion": "S 69%, Ge 22%; stretches Ge–S"}, {"frequency_cm-1": 385, "symmetry": "A1", "area_percent_of_strongest": 3, "kinetic_energy_and_motion": "S 72%, Ge 23%; stretches Ge–S"}, {"frequency_cm-1": 391, "symmetry": "B2", "area_percent_of_strongest": "<1", "kinetic_energy_and_motion": "S 69%, Ge 31%; stretches Ge–S"}], "optical_modes_by_where_symmetry_allows_them": {"Raman": "10A2", "Raman and infrared": "13A1 + 9B1 + 13B2"}, "mean_electronic_permittivity": 5.6}, "ground_state": {"method": "r²SCAN", "program": "dft", "energy_above_hull_meV_per_atom": 8, "magnetic_order": "none"}, "notes_on_the_results": {"notes": ["Its lines under 50 cm⁻¹ aren't counted among the strongest, in the shares or in the efficiencies. They lie close to the laser's own line, and their areas go nearly as the inverse square of an unsure frequency. As calculated, and in percent of the strongest line above 50 cm⁻¹, those areas are 9 at 32, 7 at 41, 3 at 48 and 7 at 49 cm⁻¹.", "In the vibration at 360 cm⁻¹, with the largest move of an atom taken as 0.1 Å, the first-order changes of length include +0.03 to +0.11 Å for Ge–S (2.22 to 2.24 Å long), −0.10 to +0.02 Å for Mg–S (2.43 to 2.49 Å long, and changing most at 2.43) and −0.05 to −0.01 Å for Ag–S (2.52 to 2.57 Å long, and changing most at 2.56).", "For the three strongest lines above 50 cm⁻¹, the sites with at least 15% of the kinetic energy are: S3 (61%) and S1 (15%) in the A1 line at 360 cm⁻¹; S3 (39%), S1 (35%) and S2 (18%) in the A1 line at 264 cm⁻¹; Mg (45%), S3 (24%) and S2 (23%) in the A1 line at 339 cm⁻¹. An element's sites are numbered in the structure's order.", "With a least direct gap of only 1.53 eV in r²SCAN, the Raman strengths are rough, and in our test a gap of 1.2 eV gave ZnO the wrong strongest line. They grow fast as a gap narrows, so any error in the gap shows in them, and a laser of 2.33 eV that is near the real gap, or above it, gives other strengths, by resonance.", "Polar modes are given at their transverse frequencies, with only the Raman area that is scattered within about 15 cm⁻¹ of those. Their longitudinal and oblique waves scatter at other frequencies, up to 417 cm⁻¹, and are left out of the lines, the total and the shares.", "A separate calculation of its harmonic spectrum, by frozen waves, found no imaginary mode at its own wavevectors."]}, "run_times": {"this_property": ["r²SCAN DFPT Γ-point phonons, permittivity and Born charges with their ground state (16 atoms, 48 k-points, further k-points of its own for the field's response): 1.7 min on 16 vCPUs (AMD EPYC).", "r²SCAN DFPT Raman tensors and χ⁽²⁾ with their ground state (16 atoms, 48 k-points, 252-point k-mesh for the density and further k-points of its own for the field's response): 4.4 min on 16 vCPUs (AMD EPYC).", "Together these used 97 vCPU-minutes."]}}